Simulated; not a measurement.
{"formula": "NdCoO3", "space_group": "Pnma", "property": "lattice thermal conductivity", "of": {"temperature_K": 600}, "method": {"name": "the phonons' Boltzmann equation with three-phonon, four-phonon and isotope scattering, and wave-like tunnelling between branches, on forces from r²SCAN+U", "program": "Our DFT code, phono3py 4.13 and FourPhonon 1.3, with our own scripts for the force constants", "known_error": "In our test of r²SCAN near 300 K on 7 crystals with such strongly damped phonons, it was typically a factor of 1.4 from the measured value, and mostly too low."}, "notes": ["The crystal is taken as perfectly ordered, and any mixing of its elements on one kind of site, as in a solid solution, would usually lower the conductivity, and greatly if their masses differ widely.", "The conductivity is a mean over directions, for the perfect lattice as it is at 0 K, whether or not that survives to this temperature.", "The force constants were fitted to the forces in 70 randomly displaced supercells, with Born charges found by perturbation theory in our DFT code with r²SCAN+U.", "The strongest bonds set the cubic forces' share, which says little of a loosely held atom.", "The carriers' medians are weighted by the heat that each mode carries, and that of the free path needn't be the product of the other two. These medians follow whichever modes still carry the heat, so more scattering can raise them.", "Branches are counted from the lowest at each wavevector.", "The phonons' mesh has 405 wavevectors, and a listed mode's share of the heat is that of all its equivalent wavevectors together. The modes nearest Γ also stand for the longer waves that the mesh misses, so their shares, and those of the lowest frequencies, depend on the mesh.", "Tunnelling between branches is in the conductivity, and is left out of the shares of the heat and of the medians.", "The 4f levels of Nd, which scatter phonons and hold heat in a real crystal, are left out.", "An element's sites are numbered in the order in which the structure lists them.", "Wavevectors q are in the reciprocal axes of the conventional cell.", "Our tests of these vibrations against measurement had no crystal with a partly filled 4f shell in the core.", "The remaining notes are on the crystal's structure and ground state.", "A real form can lie above another if it is made at high pressure or temperature. DFT can also misrank two forms, as r²SCAN puts rutile above anatase, and hcp Co above bcc.", "Nd is calculated as trivalent, with its 4f electrons held in the core, so their moment and levels are left out. Its PAW file is pslibrary's, regenerated with an added f projector that was set by agreement with VASP.", "In a compound of low-spin Fe, Co or Ni without moments, the gap in r²SCAN+U can be too wide as well as too narrow."], "caution": "Some of these results are doubtful; see the notes after them.", "values": {"conductivity_W_per_m_K": 3.3, "conductivity_by_axis_W_per_m_K": {"a": 3.2, "b": 2.9, "c": 3.7}, "isotopically_pure_conductivity_W_per_m_K": 3.3, "conductivity_in_100_nm_grains_W_per_m_K": 2.5, "conductivity_by_axis_within_one_100_nm_grain_W_per_m_K": {"a": 2.6, "b": 2.3, "c": 2.7}, "frequency_below_which_heat_is_carried_in_100_nm_grains_cm-1": {"50%": 73, "90%": 356}, "percent_of_heat_by_the_lowest_three_branches_in_100_nm_grains": 61, "lattice_thermal_diffusivity_mm2_per_s": 0.92, "isochoric_heat_capacity_MJ_per_m3_K": 3.57, "heat_carriers": {"median_free_path_nm": 25, "median_speed_km_per_s": 3.2, "median_lifetime_ps": 7.3, "percent_of_heat_capacity_that_carries_half_the_heat": 0.38}, "frequency_below_which_heat_is_carried_cm-1": {"50%": 63, "90%": 299}, "percent_of_heat_by_frequency_cm-1": {"0 to 50": 37, "50 to 100": 37, "100 to 150": 6, "150 to 200": 1, "200 to 250": 5, "250 to 300": 6, "300 to 350": 2, "350 to 400": 1, "400 to 450": 2, "over 450": 4}, "percent_of_heat_by_branch": {"1": 24, "2": 26, "3": 22, "4": 2, "5": 2, "6": 1, "7 to 60": 24}, "modes_that_carry_the_most_heat": [{"branch": 3, "at": "q = (0, 0, 1/9)", "equivalent_wavevectors": 2, "frequency_cm-1": 45, "speed_km_per_s": 6.3, "lifetime_ps": 30, "percent_of_heat": 6.7}, {"branch": 3, "at": "q = (1/9, 0, 1/9)", "equivalent_wavevectors": 4, "frequency_cm-1": 65, "speed_km_per_s": 5.9, "lifetime_ps": 10, "percent_of_heat": 3.6}, {"branch": 3, "at": "q = (0, 1/5, 1/9)", "equivalent_wavevectors": 4, "frequency_cm-1": 73, "speed_km_per_s": 5.7, "lifetime_ps": 7.7, "percent_of_heat": 2.9}, {"branch": 1, "at": "q = (1/9, 0, 0)", "equivalent_wavevectors": 2, "frequency_cm-1": 25, "speed_km_per_s": 3.6, "lifetime_ps": 37, "percent_of_heat": 2.7}, {"branch": 3, "at": "q = (0, 1/5, 0)", "equivalent_wavevectors": 2, "frequency_cm-1": 59, "speed_km_per_s": 5.8, "lifetime_ps": 9.9, "percent_of_heat": 2.7}, {"branch": 2, "at": "q = (0, 0, 1/9)", "equivalent_wavevectors": 2, "frequency_cm-1": 29, "speed_km_per_s": 4.0, "lifetime_ps": 27, "percent_of_heat": 2.4}, {"branch": 2, "at": "q = (1/9, 0, 1/9)", "equivalent_wavevectors": 4, "frequency_cm-1": 36, "speed_km_per_s": 3.5, "lifetime_ps": 19, "percent_of_heat": 2.4}, {"branch": 2, "at": "q = (1/9, 0, 0)", "equivalent_wavevectors": 2, "frequency_cm-1": 29, "speed_km_per_s": 4.0, "lifetime_ps": 26, "percent_of_heat": 2.4}], "heat_capacity_weighted_anharmonic_linewidth_percent_of_frequency": 4.6, "cubic_forces_at_classical_thermal_displacements_percent_of_harmonic": 21, "four_phonon_percent_of_heat_carrying_phonons_scattering": 13, "tunnelling_percent_of_conductivity": 17}, "structure": {"cell": {"a": 5.334, "b": 7.549, "c": 5.354}, "sites": [["Nd", "4c", 0.0349, 0.25, 0.4929], ["Co", "4a", 0, 0, 0], ["O", "4c", 0.4924, 0.25, 0.5703], ["O", "8d", 0.2185, 0.5379, 0.7187]], "relaxed_in": "r²SCAN+U (U = 2.3 eV on Co)", "starting_structure": "a calculated one from the Materials Project"}, "ground_state": {"method": "r²SCAN+U", "program": "our DFT code", "energy_above_hull_meV_per_atom": 7, "magnetic_order_without_4f_moments": "none"}, "notes_on_the_results": {"notes": ["The conductivity would be 13% higher without four-phonon scattering, and unchanged in the relaxation-time approximation.", "Our own correction for the longest sound waves, which phono3py's mesh samples poorly, gives 14% of the conductivity.", "The grains' walls are taken to scatter every phonon. The conductivity in grains includes 0.56 W/(m K) of tunnelling, which was calculated again with the walls' scattering added to the modes' widths. The values by axis within one grain include tunnelling.", "Tunnelling isn't calculated again for the mean values without four-phonon scattering and with one isotope of each element, but is held at 0.56 W/(m K).", "By the fitted force constants, the lowest optical mode at Γ is 85 cm⁻¹, moving the atoms mostly along a, with 89% of its kinetic energy on Nd and 11% on O (11% on O2); and the lowest mode of the waves that double the cell, at q = (0, 1/2, 0), is 64 cm⁻¹, moving the atoms mostly along a, with 76% of its kinetic energy on Nd and 14% on O (12% on O2). A mode can be low because its atoms are heavy, so these shares needn't show which atom is held most loosely.", "At 600 K its phonons are strongly damped. Heat then also shifts their frequencies, which is left out, and can change the value by a third or more.", "A separate calculation of its harmonic spectrum, by frozen waves, found no imaginary mode at its own wavevectors.", "The remaining notes are on the crystal's structure and ground state.", "The crystal lies 7 meV per atom above another structure of this formula, one built by analogy with a form of LaCoO₃, in space group R-3c."]}, "run_times": {"this_property": ["Drawing of randomly displaced supercells: 1 s on 4 vCPUs (AMD EPYC).", "Our DFT code, r²SCAN+U single point, 74 runs: from 13 s (60 atoms, 12 k-points) to 61 s (100 atoms, 18 k-points) on 16 vCPUs (AMD EPYC), summing to 31 min.", "Our DFT code, r²SCAN+U DFPT permittivity and Born charges with their ground state (20 atoms, 72 k-points, 288-point k-mesh for the field's response in a reduced basis): 3.5 min on 16 vCPUs (AMD EPYC).", "phono3py and FourPhonon, phonon Boltzmann transport with three-phonon scattering and randomly sampled four-phonon processes, after a fit of force constants to given forces (20 atoms, 405 three-phonon q-points): 5.4 min on 16 vCPUs (AMD EPYC).", "Together these used 11 vCPU-hours."]}}